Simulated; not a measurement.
{"formula": "LiSrP", "space_group": "P6_3/mmc", "property": "electronic permittivity and Born charges", "method": {"name": "HSE06 perturbation theory, with the ions held, on the structure from r²SCAN", "program": "dft", "known_error": "In our tests of HSE06 on 19 crystals without moments, the electronic permittivity was typically 2% from the measured one, and at worst 35% too low."}, "notes": ["The indices and the reflectance, at normal incidence, hold well below the gap and above the vibrations, and the polarisability is by Clausius and Mossotti's relation. A single permittivity is a mean over directions, and the single index and the reflectance follow from the mean electronic permittivity. The principal indices are listed lowest first, and the birefringence is their spread.", "Tensors have x along a and y in the plane of a and b, and a Born tensor is that of the atom at its site's listed position, with a row for each direction of the field.", "The structure's stability wasn't tested in HSE06.", "The remaining notes are on the crystal's structure and ground state.", "The gap in r²SCAN is typically 20 to 30% too narrow, by our tests."], "values": {"electronic_permittivity": 6.86, "refractive_index": 2.62, "principal_refractive_indices": [2.54, 2.54, 2.772], "birefringence": 0.232, "reflectance_below_the_gap": 0.2, "electronic_polarisability_Å3_per_formula_unit": 10.5, "electronic_permittivity_tensor": [[6.45, 0, 0], [0, 6.45, 0], [0, 0, 7.69]], "born_charges_e": [{"site": "Li", "mean": 0.89, "tensor": [[0.91, 0, 0], [0, 0.91, 0], [0, 0, 0.85]]}, {"site": "Sr", "mean": 2.33, "tensor": [[2.21, 0, 0], [0, 2.21, 0], [0, 0, 2.56]]}, {"site": "P", "mean": -3.22, "tensor": [[-3.12, 0, 0], [0, -3.12, 0], [0, 0, -3.41]]}]}, "structure": {"cell": {"a": 4.373, "c": 8.047}, "sites": [["Li", "2c", "1/3", "2/3", 0.25], ["Sr", "2a", 0, 0, 0], ["P", "2d", "1/3", "2/3", 0.75]], "relaxed_in": "r²SCAN", "starting_structure": "a calculated one from the Materials Project"}, "ground_state": {"method": "r²SCAN", "program": "dft", "energy_above_hull_meV_per_atom": 0, "magnetic_order": "none"}, "run_times": {"this_property": ["HSE06 single point (6 atoms, 48 k-points): 6 s on 16 vCPUs (AMD EPYC).", "HSE06 DFPT permittivity and Born charges with their ground state (6 atoms, 48 k-points, 600-point non-uniform k-mesh for the field's response in a reduced basis, 18-point k-mesh for the exact exchange in that response): 4.5 min on 16 vCPUs (AMD EPYC).", "Together these used 73 vCPU-minutes."]}}